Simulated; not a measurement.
{"formula": "C17H38N4O3", "space_group": "P1", "property": "effective masses", "method": {"name": "r²SCAN+rVV10 without spin–orbit coupling or phonons, as the bare bands' conductivity masses, averaged over each edge's carriers at 300 K", "program": "The DFT code and BoltzTraP2 26.3.1"}, "notes": ["A carrier's mass is the harmonic mean over directions.", "The distance to the next band is the least at one k-point, among the states within 0.1 eV of the edge.", "A density-of-states mass gives the effective density of states at 300 K, and can lie under the conductivity mass where a band isn't parabolic.", "Values are capped at 50 mₑ. A heavier mass is only rough, and the interpolation's noise can make it far too light.", "Coordinates of k are in the reciprocal axes of the conventional cell.", "The remaining notes are on the crystal's structure and ground state.", "In a crystal of molecules, the gap in r²SCAN+rVV10 was typically 35 to 45% narrower than by G₀W₀ in our tests."], "caution": "The crystal's structure or ground state is in some doubt; see the notes after the results.", "structure": {"cell": {"a": 7.626, "b": 9.078, "c": 9.033, "alpha": 117.91, "beta": 106.77, "gamma": 102.17}, "sites": [["C", "1a", 0, 0, 0], ["C", "1a", 0.0727, 0.7189, 0.1942], ["C", "1a", 0.1115, 0.8435, 0.3964], ["C", "1a", 0.1206, 0.9393, 0.1083], ["C", "1a", 0.3146, 0.731, 0.761], ["C", "1a", 0.4762, 0.5224, 0.3589], ["C", "1a", 0.5665, 0.3319, 0.7459], ["C", "1a", 0.5861, 0.6604, 0.3316], ["C", "1a", 0.5298, 0.8145, 0.9056], ["C", "1a", 0.6652, 0.1828, 0.4902], ["C", "1a", 0.7391, 0.3393, 0.6931], ["C", "1a", 0.659, -0.0116, 0.9359], ["C", "1a", 0.8099, 0.7019, 0.4034], ["C", "1a", 0.8481, 0.2929, 0.3559], ["C", "1a", 0.9701, 0.0319, 0.5715], ["C", "1a", 0.9988, 0.183, 0.5379], ["C", "1a", 0.9525, 0.2484, 0.2299], ["H", "1a", 0.0759, 0.3164, 0.6738], ["H", "1a", 0.1063, 0.0751, 0.6943], ["H", "1a", 0.0988, 0.1761, 0.4718], ["H", "1a", 0.1831, 0.7979, 0.4817], ["H", "1a", 0.1093, 0.2819, 0.3116], ["H", "1a", 0.1008, 0.1084, 0.0021], ["H", "1a", 0.2115, 0.712, 0.1863], ["H", "1a", 0.2181, 0.9804, 0.4557], ["H", "1a", 0.205, 1.0534, 0.2574], ["H", "1a", 0.2312, 0.9039, 0.061], ["H", "1a", 0.2212, 0.6254, 0.7652], ["H", "1a", 0.3222, 0.5102, 0.3238], ["H", "1a", 0.2524, 0.8339, 0.7869], ["H", "1a", 0.3046, 0.6693, 0.6204], ["H", "1a", 0.4482, 0.3442, 0.6551], ["H", "1a", 0.4696, 0.3884, 0.2628], ["H", "1a", 0.5025, 0.2038, 0.7322], ["H", "1a", 0.55, 0.5587, 0.5017], ["H", "1a", 0.5172, 0.6859, 0.1191], ["H", "1a", 0.5686, 0.7881, 0.4104], ["H", "1a", 0.6151, 0.4431, 0.8906], ["H", "1a", 0.5463, 0.1956, 0.4009], ["H", "1a", 0.595, 0.054, 0.4736], ["H", "1a", 0.5963, 0.7147, 0.8592], ["H", "1a", 0.6583, 0.9588, 0.1885], ["H", "1a", 0.5954, 0.0891, -0.0146], ["H", "1a", 0.6521, -0.0389, 0.8014], ["H", "1a", 0.7009, 0.2831, 0.2803], ["H", "1a", 0.8227, 0.5794, 0.3066], ["H", "1a", 0.8543, 0.3245, 0.7857], ["H", "1a", 0.8699, 0.7231, 0.542], ["H", "1a", 0.8477, 0.0172, 0.6103], ["H", "1a", 0.8798, 0.607, 0.8482], ["H", "1a", 0.874, 0.8127, 0.1145], ["H", "1a", 0.97, 0.5795, 0.1336], ["H", "1a", 0.9113, 0.8834, 0.8537], ["H", "1a", 0.9337, 0.4355, 0.4757], ["H", "1a", 0.9566, 0.3418, 0.1833], ["O", "1a", 0.4937, 0.5865, 0.1376], ["O", "1a", 0.5301, 0.8549, 0.0787], ["O", "1a", 0.8242, 0.5054, 0.7125], ["N", "1a", 0.8123, 0.168, 0.4147], ["N", "1a", 0.9267, 0.8553, 0.408], ["N", "1a", 0.8634, 0.0586, 0.0744], ["N", "1a", 0.9819, 0.7788, 0.0787]], "relaxed_in": "r²SCAN+rVV10", "starting_structure": "a measured one from the Crystallography Open Database"}, "values": {"electron_mass_mₑ": 9.0, "electron_masses_by_direction_mₑ": {"at 4° from a": 3.8, "at 17° from b": 20, "at 6° from the normal to the ab plane": 46}, "electron_density_of_states_mass_mₑ": 8.5, "effective_density_of_conduction_states_at_300_K_per_cm3": 6.3e+20, "conduction_bottom_at": "zone-boundary point k = (0, 0.5, −0.5)", "distance_to_the_next_conduction_band_eV": 0.21, "hole_mass_mₑ": 14, "hole_masses_by_direction_mₑ": {"at 12° from [011]": 6.8, "at 12° from the normal to the bc plane": 17, "at 2° from [01−1]": "over 50"}, "hole_density_of_states_mass_mₑ": 11, "effective_density_of_valence_states_at_300_K_per_cm3": 8.8e+20, "valence_top_at": "zone-boundary point k = (0.5, 0, 0)", "distance_to_the_next_valence_band_eV": 0.13}, "ground_state": {"method": "r²SCAN+rVV10", "program": "dft", "energy_above_hull_meV_per_atom": 134, "magnetic_order": "none"}, "notes_on_the_results": {"notes": ["Holes, whose edge lies at the zone-boundary point k = (0.5, 0, 0): 6.80 mₑ at 12° from [011], 16.9 at 12° from the normal to the bc plane and 70 at 2° from [01−1], with a harmonic mean of 13.6. Their density-of-states mass, with all bands and valleys, is 10.7 mₑ. At the edge's own wavevector, the next band lies 0.25 eV lower. Among the states within 0.1 eV of the edge, that vertical distance falls to about 0.13 eV.", "The remaining notes are on the crystal's structure and ground state.", "The crystal's relaxation moved far from the starting structure.", "Its volume ends 6% smaller than in the measured structure from which it began. The calculation leaves out thermal and zero-point expansion."], "on_the_method": {"known_error": "We have no test on crystals of molecules or on bands as narrow as its electrons' and holes', whose masses depend strongly on the functional, and whose real carriers often hop as small polarons."}}, "run_times": {"this_property": ["r²SCAN+rVV10 single point with band energies, 5 runs (62 atoms, 3×3×3 k-mesh): from 12 s (bands at 1 k-point) to 82 s (bands at 320 k-points) on 16 vCPUs (AMD EPYC), summing to 3.9 min.", "BoltzTraP2, band interpolation and Boltzmann transport (62 atoms, 5 bands, 317 irreducible k-points): 3 s on 4 vCPUs (Intel Xeon).", "Together these used 63 vCPU-minutes."]}}